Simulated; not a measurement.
{"formula": "CaYIn6", "space_group": "P4/mmm", "property": "orbital make-up of the electronic states", "method": {"name": "r²SCAN, with Löwdin's projections of the states", "program": "our DFT code", "known_error": "In our tests on 61 crystals, our DFT code and VASP agreed within 0.05 eV on a centre and 1 point on a share nine times in ten, but another choice of orbitals often changes a share by 10 to 60% of itself, and typically moves a centre by 0.1 eV, or by 0.3 for an early metal's d and 0.7 for a metal's p."}, "notes": ["Our DFT code projects the states on free atoms' orbitals, made orthogonal by Löwdin's method, and our own script averages over energy, so counts and shares are approximate.", "A shell's centre is the mean energy of the middle 80% of its filled states, over all its element's atoms, and its marks are the means around their 10% and 90% points. Its count includes its share of the bonds, so a formally empty shell has one too.", "Energies are from the Fermi level, and states are counted down to −17 eV. A shell may have gaps between its marks, so its centre is a mean and needn't be a level. Weight in a distant band can pull a mark far out, and the centre too.", "Densities of states are of both spins, and are converged to about 5%, except beside narrow peaks and in dips. Those at the Fermi level are averaged over about 0.1 eV, so beside a steep edge they take in its tail.", "The rest of the states lies in shells that aren't named, such as most elements' outer s, or in no orbital, as between the atoms. Most metals' empty p shells aren't projected on, so their neighbours' counts and shares take in part of that weight.", "The empty d shell of Ca is projected on for the shares, and not for the counts.", "The d shells of Ca and Y are wide enough to take in part of the neighbours' states, so their weight in the filled states and at the Fermi level can be too high.", "These states are calculated without spin–orbit coupling, which would split In 5p."], "structure": {"cell": {"a": 4.638, "c": 9.302}, "sites": [["Ca", "1a", 0, 0, 0], ["Y", "1b", 0, 0, 0.5], ["In", "1c", 0.5, 0.5, 0], ["In", "1d", 0.5, 0.5, 0.5], ["In", "4i", 0, 0.5, 0.2509]], "relaxed_in": "r²SCAN", "starting_structure": "a calculated one, made by putting other elements into a structure from the Materials Project or the Crystallography Open Database and relaxing it with the learned potential PET-OMat"}, "values": {"filled_shells": {"Y 4d": {"electrons_per_atom": 2.3, "centre_eV": -2.21, "lower_mark_eV": -5.8, "upper_mark_eV": -0.4}, "In 5s": {"electrons_per_atom": 1.2, "centre_eV": -5.34, "lower_mark_eV": -8.3, "upper_mark_eV": -1.7}, "In 5p": {"electrons_per_atom": 2.1, "centre_eV": -2.95, "lower_mark_eV": -7.1, "upper_mark_eV": -0.6}}, "states_at_the_fermi_level_per_eV_per_atom": 0.49, "mean_states_per_eV_per_atom_in_ranges_from_the_fermi_level": {"−1.5 to 0 eV": 0.46, "−0.3 to 0 eV": 0.4, "0 to 0.3 eV": 0.55, "0 to 1.5 eV": 0.45}, "shares_at_the_fermi_level_percent": {"In 5p": 49, "In 5s": 19, "Y 4d": 18, "Ca 3d": 10, "the rest": 4}, "states_at_the_fermi_level_per_eV_per_atom_of_its_element": {"Ca 3d": 0.41, "Y 4d": 0.73, "In 5s": 0.12, "In 5p": 0.32}}, "ground_state": {"method": "r²SCAN", "program": "our DFT code", "energy_above_hull_meV_per_atom": 20, "magnetic_order": "none"}, "notes_on_the_results": {"notes": ["Within 1.5 eV of the Fermi level the density of states, per eV and atom and averaged over about 0.1 eV, is highest (0.58) at the lower end of that range. Within 1.5 eV of the Fermi level it is lowest (0.27) at +0.50 eV."]}, "run_times": {"this_property": ["Our DFT code, r²SCAN single point with density of states, 2 runs (8 atoms, 256 k-points, 1,372-point k-mesh for the density of states): 13 s each on 16 vCPUs (AMD EPYC).", "Of these, the runs added for the analysis of the shells (methods run: r²SCAN) used 3.5 vCPU-minutes.", "Of these, the runs added for the analysis of the Fermi level (methods run: r²SCAN) used 3.5 vCPU-minutes.", "A calculation may also rest on runs that weren't added for it."]}}